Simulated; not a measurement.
{"material": "amorphous B₀.₆Sm₀.₄O₁.₅ on monolayer WSe₂", "family": "amorphous insulators on monolayer channels", "design": {"channel": "WSe2", "host": "B", "guest": "Sm", "share": 0.4, "nitrogen": 0}, "what": "one periodic stack of amorphous B₀.₆Sm₀.₄O₁.₅ and monolayer WSe₂, with two interfaces", "formula": "Sm22W12B32H8O85Se24", "method": "A stack is periodic, with one perfect trigonal prismatic sheet of 12 formula units between the two faces of a film of the insulator. The film was melted and quenched alone by the learned potential PET-MAD, with every mass set to 25 u, and four hydrogens on each face, which extra anions balance (two H₂O in an oxide). Restraints kept it within 21 Å, the anions apart, and each hydrogen on an anion near its face. That potential, with D3's dispersion, laid the sheet on the film and set the stack's height. Then r²SCAN+rVV10 relaxed its atoms for up to about eight steps at Γ, and r²SCAN at one other k-point lined up the sheet and the film's middle by the potentials at their atoms. The insulator's edges are medians over 6 cells of the glass alone, which PET-MAD quenched and r²SCAN relaxed. They are from PBE0 with 1/ε∞ of exact exchange, in one snapshot of PET-MAD's zero-point and 300 K vibrations. The sheet is cut from the 2H crystal, as r²SCAN+rVV10 relaxes that. Its edges are the free sheet's in HSE06, each moved as spin–orbit coupling moves r²SCAN's. The code is our DFT code, but for the crystal, the spin–orbit shifts and the glass's ε∞, which are VASP's.", "check_against_measurements": {"summary": "This method failed its check, against 20 barriers for holes by photoemission on MoS₂ and WS₂ of one or more layers. A change of insulator was 1.31 eV off (root mean square), where 0.5 was allowed and predicting no change gives 1.28. The values were 1.0 eV off, and the worst, one each of TiO₂ and ZnO, 2.5 eV. Three changes of channel on silica were 0.95 eV off, against 0.57. Six conduction edges by internal photoemission were from 0.4 eV too low to 1.4 eV too high. These figures are from before hydrogen was tethered to the anions in the melt. The channel's gap, which the barrier for electrons subtracts, is unchecked, as are the density, the permittivity and the bonds.", "properties": {}}, "known_limit": "Where our DFT code holds a lanthanide's 4f shell in the core, it uses pslibrary's PAW files with an added f projector. That projector was set by agreement with VASP, so a repeat in VASP isn't wholly independent.", "caveats": ["The barriers rest on the dipoles of the film's faces, which the potential and the assumed amount of hydrogen set, and the standard errors leave that out. The potential feels no long-range field, and nothing keeps a film unpolarised. So a stack's barriers are for the film's middle, between faces whose own can differ by 2 eV. An insulator that is grown on a sheet may meet it quite differently, and its screening of the sheet's gap isn't included.", "A stack has a gap if r²SCAN gives it over 0.3 eV at its one k-point. The others are averaged in, and the mean is unsound if they are the majority.", "The learned potential treated Sm as Y. DFT has Sm with its 4f shell in the core, so the edges leave out any 4f levels.", "By our own rule, a cell is partly crystallised if its cations' strongest Bragg peak is over half a perfect crystal's. Glassy ones have 0.15 to 0.4 of it, and some lie between.", "The hybrid's gaps of these glasses can miss those of real films by about 2 eV either way. Silica's is 9.9 eV against a measured 8.9 (Afanas'ev and Stesmans, 2000).", "The quick quench leaves defects in some films, such as molecules of water, or silicon with under four anions."], "this_stack": {"electron_barrier_ev": 2.156, "hole_barrier_ev": 3.324, "r2scan_gap_at_one_k_point_ev": 2.278}, "mean_of_all_stacks": {"electron_barrier_ev": 2.225, "hole_barrier_ev": 3.255, "percent_with_a_gap": 100.0}, "partly_crystallised": false, "strongest_bragg_peak_of_the_cations": 0.167, "closest_pair_across_without_hydrogen": {"atoms": "Se–O", "angstrom": 3.0}, "hydrogens_on_no_anion": 0, "oxygens_with_two_or_more_hydrogens": 0, "quench_ps": 15.0, "structure_from_learned_potential": {"lattice_angstrom": [[11.424, 0.0, 0.0], [-5.712, 9.894, 0.0], [0.0, 0.0, 27.014]], "sites_fractional": [["W", 0.1617, 0.6581, 0.0546], ["Se", 0.828, 0.3247, 0.9927], ["Se", 0.8282, 0.3246, 0.1161], ["W", 0.3279, 0.9908, 0.0545], ["Se", 0.995, 0.6577, 0.9931], ["Se", 0.9948, 0.6583, 0.1161], ["W", 0.1607, 0.1569, 0.0539], ["Se", 0.8284, 0.8244, 0.9928], ["Se", 0.8284, 0.825, 0.1159], ["W", 0.3281, 0.4915, 0.0542], ["Se", 0.9945, 0.1582, 0.9927], ["Se", 0.9951, 0.158, 0.1158], ["W", 0.4949, 0.8248, 0.0545], ["Se", 0.1614, 0.4915, 0.9929], ["Se", 0.1618, 0.4911, 0.1161], ["W", 0.4951, 0.3243, 0.0542], ["Se", 0.1618, 0.9906, 0.9925], ["Se", 0.1613, 0.9914, 0.1159], ["W", 0.6618, 0.658, 0.0544], ["Se", 0.3284, 0.3246, 0.9927], ["Se", 0.3274, 0.3236, 0.1149], ["W", 0.8282, 0.9913, 0.0543], ["Se", 0.4951, 0.6581, 0.9929], ["Se", 0.4948, 0.6576, 0.1159], ["W", 0.6615, 0.158, 0.0545], ["Se", 0.3282, 0.8244, 0.9929], ["Se", 0.3283, 0.8247, 0.1163], ["W", 0.8281, 0.4911, 0.0545], ["Se", 0.4946, 0.1574, 0.993], ["Se", 0.4947, 0.158, 0.1161], ["W", 0.995, 0.8249, 0.0543], ["Se", 0.6618, 0.4913, 0.9928], ["Se", 0.661, 0.491, 0.1159], ["W", 0.9946, 0.3248, 0.0544], ["Se", 0.6614, 0.9912, 0.9928], ["Se", 0.6618, 0.9915, 0.116], ["O", 0.0825, 0.0519, 0.4945], ["O", 0.4867, 0.3179, 0.8421], ["O", 0.6696, 0.7755, 0.5417], ["O", 0.2787, 0.357, 0.3065], ["B", 0.1056, 0.2002, 0.6449], ["Sm", 0.8475, 0.2233, 0.418], ["B", 0.2262, 0.5967, 0.5035], ["O", 0.348, 0.3576, 0.4297], ["Sm", 0.7224, 0.3993, 0.8118], ["O", 0.2538, 0.097, 0.7226], ["O", 0.0151, 0.8564, 0.4155], ["B", 0.6713, 0.9393, 0.7277], ["B", 0.8796, 0.5058, 0.4497], ["O", 0.3785, 0.3862, 0.228], ["O", 0.0483, 0.1375, 0.6022], ["O", 0.9208, 0.4652, 0.4073], ["B", 0.5607, 0.7838, 0.5614], ["O", 0.4542, 0.5142, 0.5819], ["O", 0.9441, 0.5474, 0.825], ["Sm", 0.0247, 0.0577, 0.4159], ["O", 0.0655, 0.7824, 0.7521], ["B", 0.032, 0.568, 0.3801], ["O", 0.7922, 0.0129, 0.751], ["Sm", 0.0693, 0.8326, 0.495], ["O", 0.9502, 0.4862, 0.6483], ["O", 0.6116, 0.0759, 0.6021], ["O", 0.7793, 0.5799, 0.7553], ["Sm", 0.654, 0.881, 0.4659], ["O", 0.2317, 0.3163, 0.6444], ["O", 0.47, 0.1228, 0.4494], ["B", 0.794, 0.1579, 0.5175], ["O", 0.7034, 0.8453, 0.8179], ["O", 0.123, 0.2019, 0.7964], ["O", 0.2584, 0.0226, 0.5219], ["Sm", 0.0828, 0.6994, 0.675], ["O", 0.3737, 0.0816, 0.832], ["O", 0.6421, 0.1555, 0.3928], ["O", 0.4675, 0.6663, 0.8097], ["O", 0.7396, 0.5767, 0.8597], ["B", 0.2596, 0.4252, 0.6736], ["B", 0.8138, 0.7609, 0.6414], ["B", 0.4092, 0.0124, 0.7941], ["O", 0.7979, 0.2926, 0.7714], ["O", 0.9663, 0.592, 0.4828], ["Sm", 0.9623, 0.4835, 0.557], ["O", 0.886, 0.2915, 0.5056], ["O", 0.5713, 0.8167, 0.7448], ["Sm", 0.9061, 0.7304, 0.8151], ["O", 0.1725, 0.6809, 0.7982], ["B", 0.2855, 0.0233, 0.6894], ["Sm", 0.6433, 0.1912, 0.7141], ["O", 0.3047, 0.9016, 0.7746], ["O", 0.8376, 0.0827, 0.5432], ["O", 0.1721, 0.9222, 0.6651], ["Sm", 0.5112, 0.3239, 0.4076], ["Sm", 0.4576, 0.0168, 0.5228], ["Sm", 0.332, 0.2492, 0.7806], ["O", 0.186, 0.806, 0.4279], ["O", 0.1526, 0.1686, 0.3543], ["O", 0.0628, 0.2611, 0.4442], ["B", 0.0594, 0.5544, 0.8089], ["O", 0.5087, 0.7347, 0.609], ["O", 0.6461, 0.2867, 0.6392], ["Sm", 0.3977, 0.4742, 0.4945], ["O", 0.088, 0.455, 0.7975], ["B", 0.2173, 0.7588, 0.5667], ["O", 0.2297, 0.7174, 0.5187], ["Sm", 0.4382, 0.8804, 0.653], ["B", 0.0763, 0.7852, 0.4008], ["O", 0.168, 0.4851, 0.534], ["O", 0.9798, 0.2778, 0.3529], ["O", 0.5703, 0.5243, 0.3788], ["B", 0.5408, 0.0737, 0.4238], ["O", 0.5533, 0.6634, 0.4427], ["O", 0.8548, 0.7021, 0.6798], ["Sm", 0.0243, 0.9578, 0.7106], ["O", 0.7565, 0.4572, 0.5466], ["O", 0.512, 0.8402, 0.5319], ["B", 0.7555, 0.5939, 0.7084], ["O", 0.3266, 0.8637, 0.5864], ["B", 0.1699, 0.8075, 0.7891], ["B", 0.5921, 0.185, 0.6042], ["O", 0.5662, 0.4333, 0.5055], ["B", 0.3917, 0.049, 0.3422], ["O", 0.4185, 0.1705, 0.3451], ["B", 0.6904, 0.4465, 0.5033], ["O", 0.7395, 0.4391, 0.4566], ["O", 0.8461, 0.8883, 0.6485], ["B", 0.4412, 0.5917, 0.6164], ["O", 0.6755, 0.0954, 0.4932], ["O", 0.7531, 0.6801, 0.6009], ["O", 0.1421, 0.5606, 0.3702], ["O", 0.3624, 0.927, 0.3404], ["O", 0.1987, 0.1351, 0.2704], ["O", 0.1262, 0.8447, 0.8367], ["O", 0.0907, 0.7005, 0.5863], ["O", 0.915, 0.9082, 0.7803], ["O", 0.4134, 0.0474, 0.6815], ["O", 0.4299, 0.4305, 0.7356], ["O", 0.4247, 0.5788, 0.2758], ["O", 0.2712, 0.2485, 0.5268], ["O", 0.8614, 0.2564, 0.6816], ["O", 0.0908, 0.0953, 0.8738], ["O", 0.4146, 0.6114, 0.3712], ["O", 0.6498, 0.9906, 0.6856], ["O", 0.8222, 0.0159, 0.4221], ["O", 0.5148, 0.2009, 0.5686], ["B", 0.2145, 0.1141, 0.5152], ["O", 0.271, 0.7184, 0.6928], ["Sm", 0.063, 0.241, 0.5279], ["O", 0.1826, 0.4222, 0.7119], ["O", 0.5011, 0.9335, 0.4322], ["B", 0.4798, 0.2005, 0.8518], ["Sm", 0.579, 0.4109, 0.594], ["B", 0.0367, 0.1233, 0.8327], ["B", 0.8246, 0.9565, 0.7957], ["Sm", 0.973, 0.2646, 0.7546], ["B", 0.3638, 0.445, 0.2702], ["O", 0.0295, 0.1488, 0.6877], ["O", 0.6317, 0.5094, 0.6857], ["B", 0.5173, 0.5986, 0.3959], ["Sm", 0.3002, 0.6112, 0.7567], ["B", 0.5807, 0.7728, 0.7943], ["B", 0.92, 0.3553, 0.6461], ["B", 0.7702, 0.7454, 0.5543], ["B", 0.2094, 0.2127, 0.31], ["O", 0.9445, 0.3098, 0.6019], ["Sm", 0.2027, 0.3937, 0.385], ["O", 0.594, 0.2086, 0.874], ["B", 0.5375, 0.4206, 0.7227], ["O", 0.5603, 0.3244, 0.7437], ["O", 0.8704, 0.7747, 0.5246], ["O", 0.9002, 0.0772, 0.8281], ["O", 0.3692, 0.5512, 0.6594], ["Sm", 0.3343, 0.7547, 0.3942], ["O", 0.2872, 0.595, 0.461], ["O", 0.0167, 0.6778, 0.3681], ["O", 0.536, 0.069, 0.7798], ["Sm", 0.8319, 0.083, 0.6267], ["H", 0.4394, 0.4535, 0.205], ["H", 0.9563, 0.2803, 0.3191], ["H", 0.2544, 0.1893, 0.2433], ["H", 0.4261, 0.6023, 0.3116], ["H", 0.0251, 0.0506, 0.8996], ["H", 0.1899, 0.9347, 0.8479], ["H", 0.5966, 0.1255, 0.8738], ["H", 0.6529, 0.5692, 0.8653]]}, "structure_after_r2scan": {"lattice_angstrom": [[11.424, 0.0, 0.0], [-5.712, 9.894, 0.0], [0.0, 0.0, 27.014]], "sites_fractional": [["W", 0.1378, 0.6299, 0.0335], ["Se", 0.8044, 0.2967, 0.972], ["Se", 0.8044, 0.2963, 0.0956], ["W", 0.304, 0.9615, 0.0342], ["Se", 0.9704, 0.6294, 0.9717], ["Se", 0.9711, 0.6295, 0.0955], ["W", 0.1375, 0.1296, 0.0341], ["Se", 0.8039, 0.7961, 0.9716], ["Se", 0.8036, 0.7961, 0.0956], ["W", 0.304, 0.4629, 0.0338], ["Se", 0.9705, 0.1296, 0.9723], ["Se", 0.9703, 0.1295, 0.0955], ["W", 0.471, 0.7963, 0.0335], ["Se", 0.1378, 0.4632, 0.9715], ["Se", 0.1376, 0.4634, 0.0955], ["W", 0.4698, 0.2955, 0.0347], ["Se", 0.1374, 0.9615, 0.9726], ["Se", 0.137, 0.9622, 0.0957], ["W", 0.6375, 0.6293, 0.0337], ["Se", 0.3049, 0.2965, 0.9723], ["Se", 0.3029, 0.2962, 0.096], ["W", 0.8037, 0.9624, 0.0336], ["Se", 0.471, 0.6293, 0.9716], ["Se", 0.4708, 0.6297, 0.0954], ["W", 0.6378, 0.1294, 0.0338], ["Se", 0.3047, 0.7963, 0.9715], ["Se", 0.3043, 0.7952, 0.0957], ["W", 0.8039, 0.4629, 0.0339], ["Se", 0.4698, 0.129, 0.973], ["Se", 0.4708, 0.1284, 0.096], ["W", 0.9697, 0.7954, 0.0339], ["Se", 0.6352, 0.4604, 0.9728], ["Se", 0.6376, 0.4632, 0.0961], ["W", 0.9713, 0.297, 0.0337], ["Se", 0.6376, 0.9632, 0.9715], ["Se", 0.6375, 0.9626, 0.0955], ["O", 0.1003, 0.0826, 0.4954], ["O", 0.4996, 0.2815, 0.8622], ["O", 0.6934, 0.8259, 0.566], ["O", 0.3037, 0.3866, 0.3038], ["B", 0.1122, 0.1899, 0.6445], ["Sm", 0.846, 0.2478, 0.4189], ["B", 0.2193, 0.6325, 0.5032], ["O", 0.3448, 0.3942, 0.4343], ["Sm", 0.7336, 0.3924, 0.8234], ["O", 0.2605, 0.0932, 0.7374], ["O", 0.0066, 0.8737, 0.4179], ["B", 0.6881, 0.9381, 0.7395], ["B", 0.8762, 0.5252, 0.4519], ["O", 0.4032, 0.4049, 0.2257], ["O", 0.0566, 0.1338, 0.6009], ["O", 0.9235, 0.4931, 0.409], ["B", 0.5557, 0.7793, 0.5726], ["O", 0.4479, 0.5313, 0.5829], ["O", 0.9624, 0.5252, 0.8413], ["Sm", 0.0356, 0.0877, 0.4149], ["O", 0.0855, 0.794, 0.766], ["B", 0.0303, 0.5946, 0.3796], ["O", 0.8093, 0.0075, 0.7647], ["Sm", 0.0602, 0.8445, 0.4991], ["O", 0.9454, 0.4824, 0.6528], ["O", 0.6305, 0.093, 0.62], ["O", 0.813, 0.5813, 0.7687], ["Sm", 0.6846, 0.9043, 0.4773], ["O", 0.2452, 0.3046, 0.6463], ["O", 0.4541, 0.13, 0.4517], ["B", 0.7922, 0.1688, 0.5207], ["O", 0.6959, 0.8618, 0.8359], ["O", 0.0983, 0.1578, 0.7895], ["O", 0.2504, 0.0244, 0.5315], ["Sm", 0.0816, 0.6958, 0.6864], ["O", 0.3947, 0.0552, 0.8359], ["O", 0.6327, 0.1752, 0.3962], ["O", 0.4688, 0.6754, 0.8248], ["O", 0.7481, 0.5725, 0.8723], ["B", 0.2631, 0.4108, 0.6761], ["B", 0.8229, 0.7652, 0.6541], ["B", 0.4269, 0.9935, 0.795], ["O", 0.807, 0.2975, 0.7717], ["O", 0.9593, 0.6075, 0.4867], ["Sm", 0.9402, 0.4929, 0.5635], ["O", 0.8742, 0.3037, 0.5089], ["O", 0.584, 0.8157, 0.757], ["Sm", 0.939, 0.726, 0.8347], ["O", 0.1681, 0.6534, 0.7961], ["B", 0.2836, 0.0258, 0.6991], ["Sm", 0.6503, 0.2065, 0.7117], ["O", 0.3262, 0.8744, 0.7786], ["O", 0.8498, 0.0977, 0.5407], ["O", 0.1678, 0.9255, 0.6764], ["Sm", 0.5087, 0.3501, 0.4127], ["Sm", 0.4319, 0.9888, 0.5187], ["Sm", 0.3338, 0.2333, 0.8005], ["O", 0.1843, 0.8304, 0.4275], ["O", 0.1675, 0.2014, 0.3515], ["O", 0.0652, 0.2906, 0.4455], ["B", 0.0704, 0.5315, 0.8178], ["O", 0.5024, 0.7363, 0.6205], ["O", 0.6205, 0.2956, 0.6377], ["Sm", 0.4065, 0.54, 0.4949], ["O", 0.1023, 0.4329, 0.8079], ["B", 0.2149, 0.7715, 0.5753], ["O", 0.2223, 0.752, 0.522], ["Sm", 0.4441, 0.8842, 0.6684], ["B", 0.0716, 0.8079, 0.4017], ["O", 0.1692, 0.5202, 0.5328], ["O", 0.977, 0.2923, 0.3512], ["O", 0.5774, 0.5528, 0.3786], ["B", 0.5334, 0.0901, 0.4269], ["O", 0.5621, 0.6954, 0.4413], ["O", 0.8553, 0.6997, 0.6925], ["Sm", 0.022, 0.9638, 0.7296], ["O", 0.7268, 0.4592, 0.5491], ["O", 0.4882, 0.7851, 0.5334], ["B", 0.7646, 0.6059, 0.7275], ["O", 0.3324, 0.8586, 0.5961], ["B", 0.1891, 0.7912, 0.7964], ["B", 0.5915, 0.1852, 0.6079], ["O", 0.5508, 0.4427, 0.5001], ["B", 0.4024, 0.0871, 0.34], ["O", 0.4262, 0.2072, 0.3436], ["B", 0.6768, 0.4583, 0.5043], ["O", 0.7364, 0.4552, 0.4582], ["O", 0.8471, 0.8888, 0.6644], ["B", 0.4404, 0.5947, 0.6238], ["O", 0.6657, 0.094, 0.5029], ["O", 0.787, 0.7039, 0.6086], ["O", 0.1386, 0.5866, 0.3669], ["O", 0.3743, 0.9654, 0.3379], ["O", 0.2142, 0.1609, 0.2689], ["O", 0.1698, 0.8232, 0.8493], ["O", 0.0887, 0.711, 0.5943], ["O", 0.8996, 0.8799, 0.8014], ["O", 0.4114, 0.0576, 0.6866], ["O", 0.4177, 0.4347, 0.7606], ["O", 0.4683, 0.6029, 0.2735], ["O", 0.2908, 0.2568, 0.5376], ["O", 0.8678, 0.255, 0.6807], ["O", 0.14, 0.1189, 0.8687], ["O", 0.4243, 0.6411, 0.3691], ["O", 0.6702, 0.9892, 0.6968], ["O", 0.8262, 0.0397, 0.4229], ["O", 0.5152, 0.1714, 0.5667], ["B", 0.2206, 0.125, 0.5221], ["O", 0.272, 0.7016, 0.6978], ["Sm", 0.0742, 0.2699, 0.5313], ["O", 0.1784, 0.4074, 0.7108], ["O", 0.5051, 0.9537, 0.4368], ["B", 0.5022, 0.1666, 0.859], ["Sm", 0.4938, 0.3521, 0.5835], ["B", 0.0432, 0.112, 0.8353], ["B", 0.8246, 0.9476, 0.8139], ["Sm", 0.9773, 0.2598, 0.7546], ["B", 0.3953, 0.4684, 0.2677], ["O", 0.0346, 0.1451, 0.6865], ["O", 0.6292, 0.5476, 0.7165], ["B", 0.5258, 0.6286, 0.3944], ["Sm", 0.3203, 0.5949, 0.7608], ["B", 0.5818, 0.7806, 0.8092], ["B", 0.9324, 0.358, 0.6473], ["B", 0.7819, 0.7713, 0.5663], ["B", 0.2291, 0.2431, 0.3076], ["O", 0.968, 0.3241, 0.6031], ["Sm", 0.2057, 0.4237, 0.3817], ["O", 0.6244, 0.1701, 0.8685], ["B", 0.5342, 0.4404, 0.7455], ["O", 0.558, 0.3366, 0.7589], ["O", 0.8516, 0.7907, 0.5254], ["O", 0.9116, 0.0652, 0.8463], ["O", 0.3817, 0.5367, 0.6679], ["Sm", 0.3423, 0.7866, 0.3899], ["O", 0.2797, 0.6367, 0.4595], ["O", 0.0125, 0.7026, 0.3681], ["O", 0.5497, 0.0582, 0.7761], ["Sm", 0.8338, 0.0727, 0.6291], ["H", 0.4694, 0.4669, 0.2027], ["H", 0.9487, 0.2732, 0.3172], ["H", 0.2694, 0.2119, 0.2411], ["H", 0.4624, 0.6283, 0.3081], ["H", 0.102, 0.0839, 0.9011], ["H", 0.2393, 0.9141, 0.8575], ["H", 0.6374, 0.1066, 0.8488], ["H", 0.6662, 0.5766, 0.8757]]}, "definitions": "The barrier for holes is the channel's valence edge less the insulator's, and that for electrons is the insulator's conduction edge less the channel's. By our own rule, the glass's valence edge passes over one filled level for every 20 anions, which in oxides usually puts it 0.2 to 0.7 eV under the highest, and with nitrogen can put it further. Its conduction edge passes over up to as many empty levels that are spread over fewer than ten atoms.", "run_times": ["r²SCAN and HSE06 on the channel in our DFT code, 2 runs (3 to 12 atoms): 24 to 45 s each on 16 vCPUs (AMD EPYC, Intel Xeon).", "melt, quench and vibrations of the glass with PET-MAD, 6 runs (115 atoms): 2,542 to 2,805 s each on 4 vCPUs (AMD EPYC).", "r²SCAN relaxation of the glass in our DFT code, 6 runs (115 atoms): 253 to 701 s each on 16 vCPUs (AMD EPYC, Intel Xeon).", "levels of the glass in our DFT code, once with HSE06 and twice with dielectric-dependent PBE0, 6 runs (115 atoms): 222 to 507 s each on 16 vCPUs (AMD EPYC, Intel Xeon).", "melt and quench of the film with PET-MAD, 16 runs (147 atoms): 1,626 to 2,981 s each on 4 vCPUs (AMD EPYC).", "relaxation of the sheet on the film with PET-MAD and D3, 16 runs (183 atoms): 457 to 768 s each on 4 vCPUs (AMD EPYC).", "r²SCAN+rVV10 relaxation of the stack in our DFT code, 16 runs (183 atoms): 88 to 187 s each on 16 vCPUs (AMD EPYC, Intel Xeon)."]}